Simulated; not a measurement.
{"formula": "La2MgZn4Ge3", "space_group": "P-4m2", "property": "Bader charges", "method": {"name": "r²SCAN, with Bader's analysis of the density", "program": "our DFT code", "known_error": "In our tests on over 100 crystals, our DFT code's and VASP's mean charges of an element differed by 0.01 e in the median, and by about 0.3 e at most, in perchlorates, where our DFT code's match a calculation with all the electrons."}, "notes": ["Sites are numbered by element in the order of the structure's list, and are given only where an element's atoms differ by 0.05 e or more.", "A Bader charge is not an oxidation state: in a salt it's usually smaller, and in an alloy it also counts how the atoms share the space.", "Our own script averages the atoms' charges, and gives any maximum of the density on a bond between two like atoms of a non-metal or metalloid to those atoms.", "Electrons between the atoms, as in an electride, count as an atom's unless the density has a maximum there."], "values": {"mean_charges_e": {"La": 1.42, "Mg": 1.45, "Zn": -0.33, "Ge": -0.99}, "charges_of_unlike_sites_e": {"Zn1": 0.12, "Zn2": 0.1, "Zn3": -0.77, "Ge1": -1.06, "Ge2": -0.95}, "mean_basin_volumes_Å3": {"La": 23.4, "Mg": 7.0, "Zn": 18.5, "Ge": 24.0}}, "structure": {"cell": {"a": 4.295, "c": 10.844}, "sites": [["La", "2g", 0, 0.5, 0.2584], ["Mg", "1a", 0, 0, 0], ["Zn", "1c", 0.5, 0.5, 0.5], ["Zn", "1d", 0, 0, 0.5], ["Zn", "2g", 0, 0.5, 0.8601], ["Ge", "1b", 0.5, 0.5, 0], ["Ge", "2g", 0, 0.5, 0.6323]], "relaxed_in": "r²SCAN", "starting_structure": "a calculated one from the Alexandria database"}, "ground_state": {"method": "r²SCAN", "program": "our DFT code", "energy_above_hull_meV_per_atom": 70, "magnetic_order": "none"}, "run_times": {"this_property": ["Our DFT code, r²SCAN single point with Bader charges (10 atoms, 432 k-points): 45 s on 4 vCPUs (AMD EPYC)."]}}